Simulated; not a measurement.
{"formula": "Fr2Ga2As2Se", "space_group": "C2/m", "property": "relaxed structure and formation energy", "method": {"name": "r²SCAN+rVV10", "program": "dft", "known_error": "On compounds with a large volume per atom in our tests, it missed measured formation enthalpies by 0.06 eV per atom and volumes by 1.7% on average."}, "notes": ["The values with spin–orbit coupling rest on a further run, with no atom moved. All the others leave it out.", "The hull is built from a list of measured and predicted phases of these elements, in the same method. Most of those were relaxed by a learned potential and then loosely by DFT, which in a few left the potential's cell as it was.", "Our list of phases has no other structure of this formula, so none was compared.", "Nearly all the compounds of Fr from which the hull is built are copies of like elements' compounds, so a missing competing phase is likelier than usual.", "Francium has no stable isotope, so this crystal is radioactive."], "caution": "Some of these results are doubtful; see the notes after them.", "structure": {"cell": {"a": 13.963, "b": 4.117, "c": 9.135, "beta": 122.58}, "sites": [["Fr", "4i", 0.4243, 0, 0.6431], ["Ga", "4i", 0.1937, 0, 0.0591], ["As", "4i", 0.1957, 0, 0.7832], ["Se", "2a", 0, 0, 0]], "relaxed_in": "r²SCAN+rVV10", "before_relaxation": {"source": "a guess, made by putting other elements into a known structure and scaling its cell", "space_group": "C2/m", "cell": {"a": 13.275, "b": 4.439, "c": 9.221, "beta": 120.09}, "sites": [["Fr", "4i", 0.44, 0, 0.6769], ["Ga", "4i", 0.1675, 0, 0.0511], ["As", "4i", 0.2078, 0, 0.7853], ["Se", "2a", 0, 0, 0]]}}, "values": {"formation_energy_eV_per_atom": -0.7, "energy_above_hull_meV_per_atom": 81, "band_gap_eV": 0.69, "gap_is_direct": false, "least_direct_gap_eV": 0.91, "density_g_per_cm3": 6.11, "volume_Å3_per_atom": 31.61, "magnetic_order": "none", "formation_energy_with_spin_orbit_eV_per_atom": -0.704, "band_gap_with_spin_orbit_eV": 0.63, "least_direct_gap_with_spin_orbit_eV": 0.84, "dimensions_of_bonding": 3, "is_polar": false, "nearest_neighbours_Å": {"Ga–Se": 2.46, "Ga–As": 2.51, "Fr–Se": 3.5}, "neighbours": {"Fr": "2 Se at 3.50 Å (72° apart) and 5 As (2 at 3.87, 2 at 3.90 and 1 at 4.03 Å)", "Ga": "1 Se at 2.46 Å and 3 As (2 at 2.51 and 1 at 2.53 Å) [GaSeAs₃ tetrahedron, angles 104 to 113°]", "As": "3 Ga (2 at 2.51 and 1 at 2.53 Å) and 5 Fr (2 at 3.87, 2 at 3.90 and 1 at 4.03 Å)", "Se": "2 Ga at 2.46 Å (180° apart) and 4 Fr at 3.50 Å"}, "shortest_distances_of_other_pairs_Å": {"Ga–Ga": 3.12}, "lowest_mixture_of_other_formulas": [{"formula": "GaAs", "space_group": "F-43m", "share_of_atoms": 0.571, "formation_energy_eV_per_atom": -0.441, "structure_is_from": "the Materials Project"}, {"formula": "Fr2Se", "space_group": "Pnma", "share_of_atoms": 0.429, "formation_energy_eV_per_atom": -1.234, "structure_is_by_analogy": true}], "energy_above_that_mixture_meV_per_atom": 81}, "notes_on_the_results": {"notes": ["DFT reaches this structure both by itself and after a learned potential has taken the relaxation's first steps. No distortion of lower symmetry was looked for, except any that an order of spins or orbitals brings, so the crystal may be unstable against one.", "With a gap as narrow as this crystal's, r²SCAN+rVV10 can put the wrong valley lowest, as it does in Ge.", "Through its 3 As and 1 Se, Ga shares edges with 2 Ga, and corners with 3 Ga (Ga–As/Se–Ga 110 to 180°). That count leaves out Fr.", "The formation energy is relative to bcc Fr (a calculated form, as the solid has never been made), α-Ga, grey As and trigonal Se.", "No moments survive from a start with parallel spins.", "The band gap is indirect, from Γ to a point near k = (0.89, 0, −0.36). The least direct gap lies at a point near k = (0.75, 0, −0.29). Here k is in the reciprocal axes of the conventional cell.", "At its size, the gap in r²SCAN+rVV10 is typically 20 to 40% too narrow, by our tests, and can be under half the real one."]}, "run_times": {"relaxation_and_ground_state": ["The learned potential PET-MAD, first guess at the structure, which DFT may not use (7 atoms): 9 s on 4 vCPUs (Intel Xeon).", "r²SCAN+rVV10 single point, 4 runs (7 atoms): from 40 s (60 k-points) to 83 s (48 k-points, spin-polarised) on 4 vCPUs (Intel Xeon), summing to 4.5 min.", "r²SCAN+rVV10 relaxation (7 atoms, 80 k-points, 7 steps): 47 s on 16 vCPUs (Intel Xeon).", "r²SCAN+rVV10 relaxation, 2 runs (7 atoms): 64 s (48 k-points, 2 steps) and 3.7 min (45 k-points, 8 steps) on 4 vCPUs (Intel Xeon).", "r²SCAN+rVV10 single point with band energies (7 atoms, 108 k-points, bands at 169 k-points): 33 s on 16 vCPUs (Intel Xeon).", "r²SCAN+rVV10 single point with band energies (7 atoms, 108 k-points, bands at 30 k-points): 61 s on 4 vCPUs (Intel Xeon).", "r²SCAN+rVV10+SOC single point with band energies (7 atoms, 60 k-points, bands at 13 k-points): 64 s on 16 vCPUs (Intel Xeon).", "Together these used 80 vCPU-minutes."]}}